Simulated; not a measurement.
{"formula": "BeFe2PaO6", "space_group": "P1", "property": "effective masses", "method": {"name": "r²SCAN+U without spin–orbit coupling or phonons, as the bare bands' conductivity masses, averaged over each edge's carriers at 300 K", "program": "The DFT code and BoltzTraP2 26.3.1"}, "notes": ["A carrier's mass is the harmonic mean over directions.", "The distance to the next band is the least at one k-point, among the states within 0.1 eV of the edge.", "The moments are held in their order, which a real crystal may have lost at 300 K. Another order, even of nearly the same energy, can halve or double a heavy mass.", "Values are capped at 50 mₑ. A heavier mass is only rough, and the interpolation's noise can make it far too light.", "These masses can depend strongly on the U, and with the same U two codes differed by a quarter in one of our tests. Real carriers in such a crystal may hop as small polarons, which are left out.", "In reality an actinide's 5f bands are much changed by spin–orbit coupling and by correlation, which are left out, so the figures for any edge that is made of them are only a rough guide.", "The remaining notes are on the crystal's structure and ground state.", "Few compounds of Pa have been made, so a missing competing phase is likelier than usual.", "In our tests on oxides, the gap in r²SCAN with a U missed measured ones by 0.5 eV on average, and was about as often too wide as too narrow.", "r²SCAN+U can choose the wrong magnetic order, or give one to a crystal that really has none."], "caution": "Some of these results are doubtful; see the notes after them.", "values": {"electron_mass_mₑ": 40, "electron_masses_by_direction_mₑ": {"at 4° from [01−1]": 15, "at 19° from [10−1]": "over 50", "at 10° from [111]": "over 50"}, "electron_density_of_states_mass_mₑ": 19, "effective_density_of_conduction_states_at_300_K_per_cm3": 2e+21, "distance_to_the_next_conduction_band_of_its_spin_eV": 0.11, "hole_mass_mₑ": 21, "hole_masses_by_direction_mₑ": {"at 8° from [110]": 8.4, "at 10° from [01−1]": "over 50", "at 26° from [1−10]": "over 50"}, "hole_density_of_states_mass_mₑ": 15, "effective_density_of_valence_states_at_300_K_per_cm3": 1.4e+21, "distance_to_the_next_valence_band_of_its_spin_eV": 1.12}, "structure": {"cell": {"a": 4.651, "b": 5.332, "c": 5.592, "alpha": 62.24, "beta": 65.53, "gamma": 79.1}, "sites": [["Be", "1a", 0, 0, 0], ["Fe", "1a", 0.4282, 0.3833, 0.1105], ["Fe", "1a", 0.6106, 0.0407, 0.734], ["Pa", "1a", 0.2681, 0.6761, 0.5344], ["O", "1a", 0.0864, 0.0126, 0.6675], ["O", "1a", 0.1667, 0.7156, 0.1695], ["O", "1a", 0.1685, 0.2832, 0.946], ["O", "1a", 0.5741, 0.3824, 0.3906], ["O", "1a", 0.6236, 0.0121, 0.1404], ["O", "1a", 0.6679, 0.6504, 0.7217]], "relaxed_in": "r²SCAN+U (U = 2.5 eV on Fe)", "starting_structure": "a calculated one from the Alexandria database"}, "ground_state": {"method": "r²SCAN+U", "program": "dft", "energy_above_hull_meV_per_atom": 164, "magnetic_order": "antiferromagnetic"}, "notes_on_the_results": {"notes": ["Electrons: 15.2 mₑ at 4° from [01−1], 140 at 19° from [10−1] and 380 at 10° from [111], with a harmonic mean of 39.6. Their density-of-states mass, with all bands and valleys, is 18.5 mₑ. At the edge's own wavevector, the next band of its spin lies 0.20 eV higher. Among the states within 0.1 eV of the edge, that vertical distance falls to about 0.11 eV.", "Holes: 8.45 mₑ at 8° from [110], 68 at 10° from [01−1] and 120 at 26° from [1−10], with a harmonic mean of 21.3. Their density-of-states mass, with all bands and valleys, is 14.9 mₑ. At the edge's own wavevector, the next band of its spin lies 1.26 eV lower. Among the states within 0.1 eV of the edge, that vertical distance falls to about 1.12 eV.", "The magnetic cell is twice as large as the crystal's primitive cell. That folds the bands, so the next band can be the same one, brought from another wavevector.", "The remaining notes are on the crystal's structure and ground state.", "The lowest calculated mixture of competing phases rests on the fitted energy of Fe, with which that metal's compounds are usually off by 0.1 eV for each of its atoms, and seldom by over 0.3. Alloys and other metal-rich compounds of Fe are left out in r²SCAN+U, and one of them might lower the mixture."], "on_the_method": {"known_error": "We have no test on magnets or on bands as narrow as its electrons' and holes', whose masses depend strongly on the functional and the U, and whose real carriers often hop as small polarons."}}, "run_times": {"this_property": ["r²SCAN+U single point with band energies, 4 runs (20 atoms, 196 k-points, spin-polarised): from 3.5 min (bands at 127 k-points) to 5.8 min (bands at 320 k-points) on 16 vCPUs (Intel Xeon), summing to 19 min.", "BoltzTraP2, band interpolation and Boltzmann transport (20 atoms, 10 bands, 209 irreducible k-points): 7 s on 4 vCPUs (AMD EPYC).", "Together these used 5.0 vCPU-hours."]}}